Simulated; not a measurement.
{"formula": "ScFe2", "space_group": "P6_3/mmc", "property": "optical response and colour of a metal", "method": {"name": "r²SCAN", "program": "dft", "known_error": "In our tests on 21 metals, its reflectance near 633 nm missed the measured one by 4 percentage points in the median, but by 19 to 28 in copper, TiN and AuAl₂, and in an earlier test by 38 in VN."}, "notes": ["The spectrum is that of independent particles, without local fields or spin–orbit coupling. The free electrons' damping isn't calculated, but taken as 0.1 eV. The transitions between bands are smeared by 0.1 eV, and their lifetimes, which would smooth peaks and dips, are left out.", "A reflectance is a flat surface's at normal incidence, and the colour is that of its mirror reflection in daylight. They and ε are means over polarisations. The film is free-standing and has that mean ε, and the sunlight is AM1.5G. The sphere is far smaller than the wavelength, and a value for a range is a mean over photon energy. The dip is the lowest clear local minimum from 390 to 750 nm, and its place is only rough.", "These are the figures of the magnetic order that is given, and can change much with that order. The plasma energy and colour can be far off if the moments are false.", "The lowest plasmon is taken as the first energy at which ε₁ rises through zero with an ε₂ under 2, or under 5 if that zero is sharp. The strongest peak of energy loss can lie far higher. Over 8 eV ε₁ often grazes zero, so the plasmon can be many eV wide, and another zero could have counted. Its energy hasn't been tested against measurement.", "The remaining notes are on the crystal's structure and ground state.", "r²SCAN puts the magnetic metals Cr, Fe and Co too low in energy beside many of their compounds, so one that has been made can seem unstable, most of all where that element is among its competing phases.", "r²SCAN can give a metal moments that are too large, or that the real one lacks, and can choose the wrong order."], "values": {"unscreened_plasma_energy_of_free_electrons_eV": 2.87, "least_unscreened_plasma_energy_over_polarisations_eV": 2.72, "polarisation_of_plasmon_and_onset": "none, as they are those of the mean ε", "lowest_plasmon_eV": 9.03, "interband_onset_eV": null, "reflectance_percent": {"450 nm": 52, "550 nm": 56, "633 nm": 57, "650 nm": 57}, "permittivity_at_633_nm": {"ε1": 0.04, "ε2": 24}, "dip_in_reflectance": {"wavelength_nm": 400, "reflectance_percent": 48}, "interband_ε2": {"0.5 eV": 47, "0.75 eV": 48, "1 eV": 45, "1.25 eV": 30, "1.5 eV": 27, "2 eV": 24, "3 eV": 14, "5 eV": 7.8}, "colour_CIELAB": {"L*": 80, "a*": 0, "b*": 4, "C*": 4}, "sunlight_absorbed_by_an_opaque_piece_percent": 42, "daylight_through_a_10_nm_film_percent": 21, "width_of_hyperbolic_range_eV": 0.0, "absorption_of_a_small_sphere_in_water_um2_per_um3": {"400 to 700 nm": 15, "700 to 1350 nm": 4.6}, "mean_interband_ε2_from_800_to_2500_nm": 39}, "structure": {"cell": {"a": 4.989, "c": 8.134}, "sites": [["Sc", "4f", "1/3", "2/3", 0.0631], ["Fe", "2a", 0, 0, 0], ["Fe", "6h", 0.8331, 0.6662, 0.25]], "relaxed_in": "r²SCAN", "starting_structure": "a calculated one from the Materials Project"}, "ground_state": {"method": "r²SCAN", "program": "dft", "energy_above_hull_meV_per_atom": 18, "magnetic_order": "ferrimagnetic"}, "notes_on_the_results": {"notes": ["The free electrons' plasma energy is 2.87 eV (2.9 across c and 2.7 along c). The mean ε₁ first rises through zero at 0.45 eV, but with an ε₂ of 56 that is too damped to count as a plasmon. The lowest zero that is sharp, or has little loss, is the plasmon at 9.03 eV.", "The mean ε₂ of the transitions between bands is already over 1 at 0.3 eV, the lowest energy that is looked at, so no onset is given. A clear window, in which it stays under 1 just above the plasmon, is looked for only where the plasmon lies under 5 eV.", "At 633 nm, by axis, ε is −1.4 + 24i across c and 2.9 + 25i along c. Depending on the polarisation, it reflects 58% across c and 56% along c, a contrast of 2 points.", "The absorption of a small sphere of it in water has no strong, clear peak between 0.5 and 5 eV, but rises to 68 μm² per μm³ by 5 eV. The sphere's plasmon needs ε₁ near −3.5 and a small ε₂.", "From 1.81 eV to 2.11 eV, ε₁ is negative for one polarisation and positive for another, and that is the widest of several such stretches. But to count as hyperbolic it has to be larger in size than ε₂ in both, and no such range is 0.05 eV wide. Within that stretch it comes nearest at 2.00 eV, where ε is −1.8 + 23i across c and 2.1 + 25i along c.", "The remaining notes are on the crystal's structure and ground state.", "The crystal lies 18 meV per atom above another structure of this formula, a measured one (COD 1523284) in space group Fd-3m."]}, "run_times": {"this_property": ["r²SCAN single point with independent-particle optics (12 atoms, 600 k-points, 114 empty bands, spin-polarised): 32 min on 16 vCPUs (AMD EPYC)."]}}